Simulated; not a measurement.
{"formula": "Cs2Ac2PaSe6", "space_group": "C2/m", "property": "band gap", "method": {"name": "HSE06, without phonons or spin–orbit coupling", "program": "dft", "known_error": "We have no test on such magnets, and in our tests on four magnetic dioxides of actinides HSE06 missed the measured gap by 0.3 eV on average."}, "notes": ["Spin–orbit coupling, which is left out, splits a partly filled f shell, and may change this gap markedly.", "Coordinates of k are in the reciprocal axes of the conventional cell.", "The remaining notes are on the crystal's structure and ground state.", "Few compounds of Pa have been made, so a missing competing phase is likelier than usual.", "A partly filled 5f shell has several states in r²SCAN, and a calculation can end in one that is up to 0.1 eV per atom above the lowest, with another gap and another ranking of the magnetic orders.", "r²SCAN puts the filled 5f levels of protactinium too high and the empty ones too low, so the real gap may be much wider than r²SCAN's.", "r²SCAN+rVV10 can choose the wrong magnetic order, or give one to a crystal that really has none."], "caution": "The crystal's structure or ground state is in some doubt; see the notes after the results.", "values": {"band_gap_eV": 2.34, "gap_type": "direct", "valence_top_at": "zone-boundary point k = (0, 1, 0)", "conduction_bottom_at": "zone-boundary point k = (0, 1, 0)", "least_direct_gap_eV": 2.34, "band_gap_with_spin_orbit_eV": null}, "structure": {"cell": {"a": 7.766, "b": 13.306, "c": 8.828, "beta": 107.32}, "sites": [["Cs", "4g", 0, 0.1715, 0], ["Ac", "4h", 0, 0.3343, 0.5], ["Pa", "2c", 0, 0, 0.5], ["Se", "4i", 0.2434, 0, 0.3094], ["Se", "8j", 0.2204, 0.1566, 0.6903]], "relaxed_in": "r²SCAN+rVV10", "starting_structure": "a calculated one from the Alexandria database"}, "ground_state": {"method": "r²SCAN+rVV10", "program": "dft", "energy_above_hull_meV_per_atom": 43, "band_gap_eV": 0.94, "band_gap_with_spin_orbit_eV": 0.77, "magnetic_order": "ferromagnetic", "kind_of_order_is_decided_in_this_method": false}, "notes_on_the_results": {"notes": ["Both edges belong to the majority spin.", "The valence bands are as high at Γ, to within 0.01 eV.", "HSE06 with spin–orbit coupling isn't set up here for magnets. The change that the coupling makes in r²SCAN+rVV10 would leave a gap of 2.17 eV, but what it does to this partly filled shell there needn't hold in HSE06.", "The remaining notes are on the crystal's structure and ground state.", "The ground state's moments on protactinium are the spins alone, without the orbital moments that spin–orbit coupling brings. The real moments on protactinium, and their order, may be quite different, or they may vanish.", "The magnetic order is undecided, since the lowest states are too close to rank with confidence. The spins lie 7.7 Å or more apart and hardly couple, so they would be paramagnetic at all but the lowest temperatures."]}, "run_times": {"this_property": ["HSE06 single point with band energies, 2 runs (11 atoms, 18 k-points, bands at 6 k-points, spin-polarised): 9.7 to 10 min each on 32 vCPUs (Intel Xeon).", "PBEsol+U single point, 2 runs (11 atoms, 8 k-points, spin-polarised): 24 to 57 s each on 4 vCPUs (Intel Xeon).", "PBEsol+U search for the lowest filling of the orbitals (11 atoms, 8 k-points, spin-polarised, light settings): 34 s on 4 vCPUs (Intel Xeon).", "Together these used 11 vCPU-hours."]}}